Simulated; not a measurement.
{"formula": "LaSeCl", "space_group": "Pnma", "property": "surface energy and band edges", "of": {"face": "(1 0 1)", "termination": "Cl, with La at 0.31 Å beneath it as cut"}, "method": {"name": "r²SCAN+rVV10 on a slab, with HSE06 for the band edges that are marked so", "program": "dft", "known_error": "In our tests on ten faces, ionisation energies were on average 0.4 eV off in HSE06 and 0.8 in r²SCAN, and up to 1.1 and 1.7 too low (MgO), and seven faces' affinities 0.3 and 0.4 eV off on average, and up to 0.9 and 1.2; the surface energy is untested."}, "notes": ["The cut breaks 11.6 La–Cl (2.93 to 3.06 Å) and 7.8 La–Se (3.27 Å) bonds per nm², for the two new faces together.", "The slab is bare and stoichiometric. A learned potential (PET-OMat) chose its cut and starting positions, from which r²SCAN+rVV10 relaxed it, with its middle held. A reconstruction may have been missed.", "The remaining notes are on the crystal's structure and ground state.", "The gap in r²SCAN+rVV10 is typically 20 to 30% too narrow, by our tests."], "caution": "Some of these results are doubtful; see the notes after them.", "values": {"surface_energy_J_per_m2": 0.7, "ionisation_energy_eV": 5.72, "electron_affinity_eV": 4.08, "ionisation_energy_hse06_eV": 6.03, "electron_affinity_hse06_eV": 3.94, "gap_at_face_eV": 1.65, "tensile_surface_stress_averaged_over_directions_N_per_m": 0.5, "outer_atoms_move_out_from_slab_middle_A": {"Cl": 0.11}}, "structure": {"cell": {"a": 7.606, "b": 4.347, "c": 9.101}, "sites": [["La", "4c", 0.2416, 0.25, 0.1312], ["Se", "4c", 0.0411, 0.25, 0.8282], ["Cl", "4c", 0.1345, 0.25, 0.44]], "relaxed_in": "r²SCAN+rVV10", "starting_structure": "a calculated one from the Materials Project", "slab": {"atoms": 36, "thickness_A": 17.5, "surface_cell": {"a": 4.35, "b": 11.86, "gamma": 90.0}}}, "ground_state": {"method": "r²SCAN+rVV10", "program": "dft", "energy_above_hull_meV_per_atom": 0, "magnetic_order": "none"}, "notes_on_the_results": {"notes": ["Relaxing moves Cl atoms by up to 1.3 Å, so the values are of a face that has rearranged, and may no longer end as it was cut."]}, "run_times": {"this_property": ["The learned potential PET-OMat, first guess at the structure, which DFT may not use (12 atoms): 16 s on 4 vCPUs (Intel Xeon).", "The learned potential PET-OMat, screening and relaxations of candidate slabs, 3 runs (at most 128 atoms): from 42 s (1 face) to 4.1 min (13 faces) on 16 vCPUs (AMD EPYC), summing to 5.8 min.", "r²SCAN+rVV10 relaxation in a fixed cell, 8 runs (cell with vacuum): from 17 s (24 atoms, 8 k-points, 6 steps) to 56 s (24 atoms, 8 k-points, 8 steps) on 16 vCPUs (Intel Xeon), summing to 4.3 min.", "r²SCAN+rVV10 single point, 7 runs (cell with vacuum): from 15 s (24 atoms, 15 k-points) to 28 s (36 atoms, 15 k-points) on 16 vCPUs (Intel Xeon), summing to 2.4 min.", "r²SCAN+rVV10 single point, 8 runs: from 5 s (12 atoms, 45 k-points) to 16 s (24 atoms, 15 k-points, cell with vacuum) on 4 vCPUs (AMD EPYC), summing to 76 s.", "r²SCAN+rVV10 single point with band energies, 4 runs (36 atoms, cell with vacuum): from 41 s (15 k-points, bands at 21 k-points) to 88 s (15 k-points, bands at 26 k-points) on 16 vCPUs, summing to 4.0 min.", "r²SCAN+rVV10 single point with band energies, 2 runs (12 atoms, bands at 1 k-point): 5 s (32 k-points) and 6 s (45 k-points) on 4 vCPUs (AMD EPYC).", "HSE06 single point (12 atoms, 32 k-points): 17 s on 16 vCPUs (AMD EPYC).", "HSE06 single point, 4 runs (24 atoms, 6 k-points, cell with vacuum): 40 s to 1.8 min each on 16 vCPUs, summing to 4.4 min.", "Together these used 5.8 vCPU-hours.", "These runs were for 4 cuts of its faces together."]}}